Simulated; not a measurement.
{"formula": "Mo4Co2C", "space_group": "Fd-3m", "property": "Raman spectrum", "method": {"name": "harmonic modes at Γ, from force constants by displacements in r²SCAN", "program": "The DFT code, with our own scripts for the modes and their symmetries", "known_error": "In our tests on 8 metals, half of 23 measured Raman lines were met within 2.1%, but three were 13 to 15% off."}, "notes": ["The lines' areas aren't calculated.", "Scattering by magnons is left out.", "The k-points can move a metal's low modes far: in our tests a denser mesh raised one by half in one metal, and made a large imaginary one real in another.", "The remaining notes are on the crystal's structure and ground state.", "r²SCAN puts the magnetic metals Cr, Fe and Co too low in energy beside many of their compounds, so one that has been made can seem unstable, most of all where that element is among its competing phases.", "r²SCAN can give a metal moments that are too large, or that the real one lacks, and can choose the wrong order."], "caution": "Some of these results are doubtful; see the notes after them.", "values": {"lines_allowed_by_symmetry": 9, "strongest_line_cm-1": null, "strongest_line_percent_of_area": null, "strongest_line_efficiency_1e-9_per_cm_per_sr": null, "total_efficiency_1e-9_per_cm_per_sr": null, "lines": [{"frequency_cm-1": 144, "symmetry": "T2g", "kinetic_energy_and_motion": "Mo 95%"}, {"frequency_cm-1": 149, "symmetry": "T2g", "kinetic_energy_and_motion": "Mo 61%, Co 39%"}, {"frequency_cm-1": 154, "symmetry": "Eg", "kinetic_energy_and_motion": "Mo 98%"}, {"frequency_cm-1": 170, "symmetry": "A1g", "kinetic_energy_and_motion": "Mo 99%"}, {"frequency_cm-1": 222, "symmetry": "T2g", "kinetic_energy_and_motion": "Co 60%, Mo 40%"}, {"frequency_cm-1": 248, "symmetry": "Eg", "kinetic_energy_and_motion": "Co 98%"}, {"frequency_cm-1": 260, "symmetry": "T2g", "kinetic_energy_and_motion": "Co 90%"}, {"frequency_cm-1": 266, "symmetry": "T2g", "kinetic_energy_and_motion": "Mo 94%"}, {"frequency_cm-1": 275, "symmetry": "A1g", "kinetic_energy_and_motion": "Co 99%"}], "optical_modes_by_where_symmetry_allows_them": {"Raman": "2A1g + 2Eg + 5T2g", "infrared": "8T1u", "neither Raman nor infrared": "4A2u + 4Eu + 3T1g + 5T2u"}}, "structure": {"origin_choice": 2, "cell": {"a": 11.242}, "sites": [["Mo", "16c", 0, 0, 0], ["Mo", "48f", 0.4353, 0.125, 0.125], ["Co", "32e", 0.2059, 0.2059, 0.2059], ["C", "16d", 0.5, 0.5, 0.5]], "relaxed_in": "r²SCAN", "starting_structure": "a calculated one from the Materials Project"}, "ground_state": {"method": "r²SCAN", "program": "dft", "energy_above_hull_meV_per_atom": 47, "magnetic_order": "ferromagnetic"}, "notes_on_the_results": {"notes": ["In r²SCAN the crystal has no gap, so any laser would be in resonance.", "A separate calculation of its harmonic spectrum, by frozen waves, found no imaginary mode at its own wavevectors."]}, "run_times": {"this_property": ["r²SCAN finite-difference Γ-point phonons with their ground state (28 atoms, 7×7×7 k-mesh, spin-polarised): 34 min on 16 vCPUs (AMD EPYC)."]}}